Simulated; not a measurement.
{"formula": "BiCrSe3", "space_group": "P2_1/m", "property": "Bader charges", "method": {"name": "r²SCAN+rVV10, with Bader's analysis of the density", "program": "our DFT code", "known_error": "In our tests on over 100 crystals, our DFT code's and VASP's mean charges of an element differed by 0.01 e in the median, and by about 0.3 e at most, in perchlorates, where our DFT code's match a calculation with all the electrons."}, "notes": ["Sites are numbered by element in the order of the structure's list, and are given only where an element's atoms differ by 0.05 e or more.", "A Bader charge is not an oxidation state: in a salt it's usually smaller, and in an alloy it also counts how the atoms share the space.", "Our own script averages the atoms' charges, and gives any maximum of the density on a bond between two like atoms of a non-metal or metalloid to those atoms.", "The values leave out spin–orbit coupling.", "The remaining notes are on the crystal's structure and ground state.", "Without spin–orbit coupling, the gap in r²SCAN+rVV10 of a compound of Pb, Bi or Po can be far wider than the real one, as it is in PbTe and Bi₂Te₃.", "With spin–orbit coupling a gap in r²SCAN+rVV10 is usually too narrow, so it needn't be nearer the real one than the gap without.", "r²SCAN+rVV10 can choose the wrong magnetic order, or give one to a crystal that really has none."], "caution": "The crystal's structure or ground state is in some doubt; see the notes after the results.", "structure": {"cell": {"a": 6.866, "b": 3.844, "c": 9.473, "beta": 90.4}, "sites": [["Bi", "2e", 0.0803, 0.25, 0.2009], ["Cr", "2e", 0.4256, 0.25, 0.8296], ["Se", "2e", 0.125, 0.25, 0.6557], ["Se", "2e", 0.4416, 0.25, 0.3244], ["Se", "2e", 0.704, 0.25, 0.0123]], "relaxed_in": "r²SCAN+rVV10", "starting_structure": "a calculated one from the Alexandria database"}, "values": {"mean_charges_e": {"Bi": 1.06, "Cr": 1.25, "Se": -0.77}, "charges_of_unlike_sites_e": {"Se1": -0.66, "Se2": -0.72, "Se3": -0.93}, "mean_basin_volumes_Å3": {"Bi": 23.9, "Cr": 11.3, "Se": 29.9}}, "ground_state": {"method": "r²SCAN+rVV10", "program": "our DFT code", "energy_above_hull_meV_per_atom": 60, "magnetic_order": "ferromagnetic"}, "notes_on_the_results": {"notes": ["The remaining notes are on the crystal's structure and ground state.", "The crystal lies 60 meV per atom above another structure of this formula, one built by analogy with a form of CrSbSe₃, in space group Pnma."]}, "run_times": {"this_property": ["Our DFT code, r²SCAN+rVV10 single point with Bader charges (10 atoms, 144 k-points, spin-polarised): 27 s on 16 vCPUs (AMD EPYC)."]}}